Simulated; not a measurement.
{"title": "C₂H₅* → C₂H₅(g), at a surface As adatom on InAs(111)B-2×2", "sort": "desorption of a radical", "process": "epitaxy on InAs from the vapour, or its doping, pretreatment or contamination", "equation": "C₂H₅* → C₂H₅(g)", "surface": "InAs(111)B-2×2: one As trimer and one rest atom in each 2×2 unit. It is clean but for the reacting site. The site is two atoms of one trimer (As and As), of which the first bears C₂H₅ and the second nothing. The step takes place at the first of those two atoms. In the equation, * marks a group on the surface.", "series": [{"series": "desorption of a radical, as the reaction changes (crystal: InAs; face: (111)B-2×2; cover of the other sites: none; other atom's group: nothing; at a surface As adatom)", "what_changes": "the reaction", "here": "C₂H₅* → C₂H₅(g)"}, {"series": "desorption of a radical, as the crystal changes (reaction: C₂H₅* → C₂H₅(g); face: (111)B-2×2; cover of the other sites: none; other atom's group: nothing; at a surface As adatom)", "what_changes": "the crystal", "here": "InAs"}, {"series": "desorption of a radical, as the face changes (reaction: C₂H₅* → C₂H₅(g); crystal: InAs; cover of the other sites: none; other atom's group: nothing)", "what_changes": "the face", "here": "(111)B-2×2, at a surface As adatom"}], "method": {"slab": "The slab has 6 atomic layers, and was built at the bulk's r²SCAN+rVV10 lattice constants. Its lowest two layers are held, as is the underside's ending of H on three dangling bonds in four and AsH₃ on the fourth. The top's reconstruction and cover were chosen, and weren't tested against others. For this record DFT relaxed all but the 45 held atoms of the slab's 109 (In₃₆As₄₈C₂H₂₃), in a periodic cell of 14.90 by 14.90 Å at 60° (1.92 nm²) that is 30 Å high.", "dft": "Plane-wave PAW DFT in our DFT code, with a cutoff of 510 eV (around which the plane waves fade out), a 2×2 mesh of k-points shifted from Γ by 0.5 and 0.5 of a step, Gaussian smearing of 0.02 eV and a dipole correction. Each gas is one molecule in a box, at the same cutoff. Structures were converged on r²SCAN+rVV10's own forces, to 0.03 eV/Å unless a doubt says otherwise, by our optimiser, in which a learned potential only chooses the next point. Each energy is then a single point with a search for lower electronic states, magnetic ones included. The values in HSE06-D3(BJ), rev-vdW-DF2, RPBE and ωB97M-V are such single points on r²SCAN+rVV10's structures, and not those methods' own minima or saddles. RPBE has no dispersion term, so can put a state that dispersion binds, as it does a large adsorbed molecule, far too high.", "search": "Where a state's sites or forms were searched, that was done with the potential PET-MAD (PET-MAD-S 1.6, learned from r²SCAN without spin), with D3(BJ) added. DFT relaxed the lowest few, and its lowest is given, passing over any that were seen to have split or swapped atoms. A lower form may exist.", "warnings": "The optimiser's points go through the program's interface for dynamics, which can warn of a trajectory's energy whenever the search jumps to an unrelated structure. A real change of electronic state at a given structure shows against its single point, and is then listed as a doubt."}, "known_errors": ["Too few measurements were found to check this sort of step. Against the measured barrier to methyl's desorption from GaAs(001), whose face and coverage needn't be ours, r²SCAN+rVV10 was 0.37 eV too low (19% of its size). On the same structures the error was 0.26 eV (13%) in HSE06-D3(BJ), 0.36 eV (18%) in rev-vdW-DF2, 0.74 eV (38%) in RPBE.", "On our structures, mostly of non-metals, VASP's single points repeated 133 of r²SCAN+rVV10's barriers to 0.008 eV on average (1% of their mean size), and 159 reaction energies to 0.012 eV (1%). A finer k-mesh moved such values by under 0.01 eV on average (under 1%), and by 0.17 eV at most.", "Energies are electronic ones, extrapolated to no smearing, with no zero-point, thermal or entropy terms and no spin–orbit coupling. They hold for this slab and coverage, and the slab's size wasn't varied for this case."], "values": [{"quantity": "desorption energy", "definition": "The energy that it takes to break the As–C bond and carry the radical to the gas, with the surface relaxed before and after. No path between the two was calculated.", "eV": {"r²SCAN+rVV10": 0.84, "HSE06-D3(BJ)": 0.94, "rev-vdW-DF2": 0.94, "RPBE": 0.54}, "agreement": "The slab's 3 methods with dispersion agree on the sign, and span 0.10 eV, or 12% of r²SCAN+rVV10's value. RPBE, without dispersion, has the same sign as r²SCAN+rVV10."}], "states": {"about": "All of these are r²SCAN+rVV10's, unless a key names another method. An atom's number is its place in the cell, and a bonded neighbour is any atom within about 1.3 times the sum of the covalent radii, which at a saddle can be a mere contact. Bader's charges are left out where their basins were doubtful, and on a slab with covalent bonds between like atoms, where their signs can mislead. Löwdin's are on another scale, and are too positive by the electrons that their orbitals miss, as their mean shows. Atoms' moments are Hirshfeld's. A slab's gap and edges are those of the whole thin slab at its k-points, surface states and underside included, so they aren't the material's own. Those points omit Γ, so they can overstate even the slab's gap, and serve only to compare states. Where a molecule has no bound empty level, its LUMO is a state of its box. The dipole is the whole cell's, and is positive where its positive end is on top.", "each": [{"state": "the surface before", "formula": "In₃₆As₄₈C₂H₂₃", "forms_relaxed_by_dft": 2, "bonded_neighbours_Å": {"As97": "C103 2.00, As99 2.45, As98 2.45, As4 3.03", "C103": "H109 1.09, H108 1.09, C104 1.52, As97 2.00"}, "loewdin_charges_e": {"As97": 0.28, "C103": -0.4, "mean of all atoms": 0.03}, "moments_muB": {"cell": 1.0, "As4": 0.49}, "gap_eV": {"r²SCAN+rVV10": 0.74, "HSE06-D3(BJ)": 1.08}, "band_edges_from_the_vacuum_eV": {"r²SCAN+rVV10": {"highest_filled": -4.81, "lowest_empty": -4.07}, "HSE06-D3(BJ)": {"highest_filled": -5.0, "lowest_empty": -3.92}}, "dipole_e_Å": -1.23, "positions_Å": "As4 8.67 2.10 16.91; As97 9.53 3.61 19.39; As98 11.65 4.82 19.25; As99 9.47 6.05 19.22; C103 9.28 3.41 21.36; C104 7.79 3.34 21.69; H108 9.80 2.49 21.63; H109 9.77 4.24 21.86"}, {"state": "the surface after", "formula": "In₃₆As₄₈H₁₈", "forms_relaxed_by_dft": 2, "bonded_neighbours_Å": {"As97": "As4 2.45, As98 2.49, As99 2.50"}, "loewdin_charges_e": {"As97": 0.08, "mean of all atoms": 0.03}, "gap_eV": {"r²SCAN+rVV10": 1.37, "HSE06-D3(BJ)": 1.68}, "band_edges_from_the_vacuum_eV": {"r²SCAN+rVV10": {"highest_filled": -5.44, "lowest_empty": -4.07}, "HSE06-D3(BJ)": {"highest_filled": -5.61, "lowest_empty": -3.93}}, "dipole_e_Å": -1.62, "positions_Å": "As4 8.76 2.26 16.88; As97 9.21 3.05 19.16; As98 11.37 4.30 19.16; As99 9.21 5.55 19.16"}, {"state": "C₂H₅ in the gas", "formula": "C₂H₅", "bonded_neighbours_Å": {"C1": "H6 1.08, H7 1.08, C2 1.48"}, "loewdin_charges_e": {"C1": -0.3, "mean of all atoms": 0.04}, "moments_muB": {"molecule": 1.0, "C1": 0.74}, "homo_lumo_gap_eV": {"r²SCAN+rVV10": 3.42, "HSE06-D3(BJ)": 4.01}}]}, "run_times": ["relaxations with the learned potential PET-MAD and D3(BJ), 2 runs (102 to 109 atoms): 26 to 52 s each on 8 vCPUs (AMD EPYC).", "r²SCAN+rVV10 relaxation in our DFT code, with the learned potential PET-MAD choosing the steps, 2 runs (109 atoms): 1,655 to 2,654 s each on 32 vCPUs (AMD EPYC, Intel Xeon).", "r²SCAN+rVV10 single point in our DFT code, with a search for lower electronic states, 2 runs (109 atoms): 176 to 201 s each on 32 vCPUs (AMD EPYC, Intel Xeon).", "rev-vdW-DF2 single point in our DFT code, with a search for lower electronic states (109 atoms): 119 s on 32 vCPUs (AMD EPYC).", "RPBE single point in our DFT code, with a search for lower electronic states (109 atoms): 95 s on 32 vCPUs (AMD EPYC).", "HSE06-D3(BJ) single point in our DFT code, with a search for lower electronic states (109 atoms): 54 s on one H100.", "r²SCAN+rVV10 relaxation in our DFT code, with the learned potential PET-MAD choosing the steps, 2 runs (102 atoms): 94 to 417 s each on 16 vCPUs (AMD EPYC, Intel Xeon).", "r²SCAN+rVV10 single point in our DFT code, with a search for lower electronic states, 2 runs (102 atoms): 210 to 446 s each on 16 vCPUs (AMD EPYC, Intel Xeon 6975P-C).", "rev-vdW-DF2 single point in our DFT code, with a search for lower electronic states (102 atoms): 129 s on 16 vCPUs (AMD EPYC).", "RPBE single point in our DFT code, with a search for lower electronic states (102 atoms): 130 s on 16 vCPUs (AMD EPYC).", "HSE06-D3(BJ) single point in our DFT code, with a search for lower electronic states (102 atoms): 40 s on one H200.", "ωB97M-V single point in our DFT code, with a search for lower electronic states (102 atoms): 136 s on one H200.", "r²SCAN+rVV10 relaxation of a molecule in our DFT code, with the learned potential PET-MAD choosing the steps (7 atoms): 41 s on 8 vCPUs (AMD EPYC).", "r²SCAN+rVV10 single point of a molecule in our DFT code, with a search for lower electronic states (7 atoms): 25 s on 8 vCPUs (AMD EPYC).", "rev-vdW-DF2 single point of a molecule in our DFT code, with a search for lower electronic states (7 atoms): 16 s on 8 vCPUs (AMD EPYC).", "RPBE single point of a molecule in our DFT code, with a search for lower electronic states (7 atoms): 10 s on 8 vCPUs (AMD EPYC).", "HSE06-D3(BJ) single point of a molecule in our DFT code, with a search for lower electronic states (7 atoms): 13 s on 8 vCPUs (AMD EPYC).", "ωB97M-V single point of a molecule in our DFT code, with a search for lower electronic states (7 atoms): 29 s on 8 vCPUs (AMD EPYC)."]}